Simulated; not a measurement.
{"series": "Scattering at the faces of YSi (CrB type), flat and bare", "what_changes": "the face", "about": "These values are gathered from the members' own records, and the series may have further members that aren't given here. A pair of members is compared in the methods that have both. The methods disagree on it if two put it in opposite orders, each by more than any stated margin, and it's otherwise too close to tell if one is within that margin. Signs are counted likewise. A percentage is null where the mean size is within the margin. Agreement between methods doesn't show that they're right.", "quantities": [{"quantity": "drift_lost", "methods_and_checks": ["Plane-wave PAW DFT in the DFT code gave the probabilities with which the face reflects each Bloch state at the Fermi level of a half-infinite crystal into each other one. Boltzmann's equation then gave what that costs a current along the face, with the crystal's own band velocities and one mean free path for all states. Nothing is fitted. Each face is flat, and was relaxed in r²SCAN in its smallest repeat. All methods share those structures. Faces and their endings were chosen by their geometry, and not by their energies. drift_lost is 0 for a face that keeps every electron's velocity along it, and 1 for a diffuse one, and it passes 1 where electrons are turned back. One minus it is the specularity that gives a thick film the same resistivity under Fuchs' boundary condition on this crystal's own Fermi surface. That isn't the one that the free-electron formula would fit, nor the share that keeps its wavevector. The added resistivity times the thickness is for one such face on a film that is much thicker than the mean free path, and doesn't depend on that path. Both are means over the current's directions in the face, unless one is named. A point defect's cross-section is the rise in drift_lost over the flat bare face's, times the area for each defect. The atoms are frozen. Left out are roughness on scales beyond the cell, any conduction by surface states or by a covering layer itself, collisions while an electron lingers at the face, and a thin film's own quantised bands. This method missed its lab check. The main method differed from 14 measured rises in resistivity of thin single-crystal films, of 6 elemental metals, by a factor of 1.8 on average (all too low), with a guessed roughness or cover and the other face diffuse. In the one magnet it was over fourfold too low. It differed from 12 measured effects of covering or roughening a face by a factor of 2.0 on average, and on differences between one metal's covers did hardly better than predicting none. Nearly all of those measurements are from one laboratory. No compound has a firm check. Earlier calculations of scattering at faces missed too. For adsorbates in eight small cells, a cutoff of 570 eV, a thicker slab and a denser self-consistent mesh each moved drift_lost by at most 1.5%, four times the summed k-points by at most 3% (but one bare face's by 7%), and a deeper and finer relaxation by at most 6%. Cells 1.5 times as wide moved it by at most 3% for four rough faces and by +13% for an oxidised one, and raised four lone adsorbates' cross-sections by 0 to 23%. A smearing of 0.2 eV can itself change a face's reflections. Quantum wave packets, in tight-binding models fitted to DFT, were run on wide unrelaxed films 4 to 10 nm thick, with a lifetime of 15 fs. Their rise over the bulk's resistivity was the following multiple of this model's for the same finite film: 1.07 to 1.4 for rough Cu(111) and Cu(100), 1.4 to 1.6 for rough Rh(111), 1.6 to 2.4 for rough Mo(100), 0.8 to 0.9 for flat Cu(111), 1.2 to 1.3 for flat Rh(111), and 1.6 to 1.9 for flat Mo(100). On flat Cu(100) they gave a rise of 2 to 4%, where this model gives under 0.5%."], "members": [{"member": "YSi(010), ending in Y that lies 0.68 Å above the next layer, of Si", "r²SCAN": 0.067, "PBEsol": 0.073, "LAK": 0.065}, {"member": "YSi(110), ending in Si that lies 0.60 Å above the next layer, of Si", "r²SCAN": 0.585, "PBEsol": 0.587, "LAK": 0.585}], "agreement": {"margin": 0.02, "all methods": {"on_each_member's_sign": {"agree": 2, "disagree": 0}, "on_each_pair's_order": {"agree": 1, "disagree": 0}}, "PBEsol against r²SCAN": {"on_each_member's_sign": {"agree": 2, "disagree": 0}, "on_each_pair's_order": {"agree": 1, "disagree": 0}, "mean_difference": 0.004, "mean_absolute_difference_as_percent_of_the_mean_size": 1.2, "mean_absolute_difference_in_changes_between_members_as_percent_of_their_mean_size": 0.8}, "LAK against r²SCAN": {"on_each_member's_sign": {"agree": 2, "disagree": 0}, "on_each_pair's_order": {"agree": 1, "disagree": 0}, "mean_difference": -0.001, "mean_absolute_difference_as_percent_of_the_mean_size": 0.3, "mean_absolute_difference_in_changes_between_members_as_percent_of_their_mean_size": 0.4}}}, {"quantity": "one face's added resistivity times the film's thickness, in µΩ cm nm", "methods_and_checks": ["Plane-wave PAW DFT in the DFT code gave the probabilities with which the face reflects each Bloch state at the Fermi level of a half-infinite crystal into each other one. Boltzmann's equation then gave what that costs a current along the face, with the crystal's own band velocities and one mean free path for all states. Nothing is fitted. Each face is flat, and was relaxed in r²SCAN in its smallest repeat. All methods share those structures. Faces and their endings were chosen by their geometry, and not by their energies. drift_lost is 0 for a face that keeps every electron's velocity along it, and 1 for a diffuse one, and it passes 1 where electrons are turned back. One minus it is the specularity that gives a thick film the same resistivity under Fuchs' boundary condition on this crystal's own Fermi surface. That isn't the one that the free-electron formula would fit, nor the share that keeps its wavevector. The added resistivity times the thickness is for one such face on a film that is much thicker than the mean free path, and doesn't depend on that path. Both are means over the current's directions in the face, unless one is named. A point defect's cross-section is the rise in drift_lost over the flat bare face's, times the area for each defect. The atoms are frozen. Left out are roughness on scales beyond the cell, any conduction by surface states or by a covering layer itself, collisions while an electron lingers at the face, and a thin film's own quantised bands. This method missed its lab check. The main method differed from 14 measured rises in resistivity of thin single-crystal films, of 6 elemental metals, by a factor of 1.8 on average (all too low), with a guessed roughness or cover and the other face diffuse. In the one magnet it was over fourfold too low. It differed from 12 measured effects of covering or roughening a face by a factor of 2.0 on average, and on differences between one metal's covers did hardly better than predicting none. Nearly all of those measurements are from one laboratory. No compound has a firm check. Earlier calculations of scattering at faces missed too. For adsorbates in eight small cells, a cutoff of 570 eV, a thicker slab and a denser self-consistent mesh each moved drift_lost by at most 1.5%, four times the summed k-points by at most 3% (but one bare face's by 7%), and a deeper and finer relaxation by at most 6%. Cells 1.5 times as wide moved it by at most 3% for four rough faces and by +13% for an oxidised one, and raised four lone adsorbates' cross-sections by 0 to 23%. A smearing of 0.2 eV can itself change a face's reflections. Quantum wave packets, in tight-binding models fitted to DFT, were run on wide unrelaxed films 4 to 10 nm thick, with a lifetime of 15 fs. Their rise over the bulk's resistivity was the following multiple of this model's for the same finite film: 1.07 to 1.4 for rough Cu(111) and Cu(100), 1.4 to 1.6 for rough Rh(111), 1.6 to 2.4 for rough Mo(100), 0.8 to 0.9 for flat Cu(111), 1.2 to 1.3 for flat Rh(111), and 1.6 to 1.9 for flat Mo(100). On flat Cu(100) they gave a rise of 2 to 4%, where this model gives under 0.5%."], "members": [{"member": "YSi(010), ending in Y that lies 0.68 Å above the next layer, of Si", "r²SCAN": 3.68, "PBEsol": 3.76, "LAK": 3.55}, {"member": "YSi(110), ending in Si that lies 0.60 Å above the next layer, of Si", "r²SCAN": 17.5, "PBEsol": 17.03, "LAK": 17.51}], "agreement": {"margin": 0.3, "all methods": {"on_each_member's_sign": {"agree": 2, "disagree": 0}, "on_each_pair's_order": {"agree": 1, "disagree": 0}}, "PBEsol against r²SCAN": {"on_each_member's_sign": {"agree": 2, "disagree": 0}, "on_each_pair's_order": {"agree": 1, "disagree": 0}, "mean_difference": -0.195, "mean_absolute_difference_as_percent_of_the_mean_size": 2.6, "mean_absolute_difference_in_changes_between_members_as_percent_of_their_mean_size": 4.0}, "LAK against r²SCAN": {"on_each_member's_sign": {"agree": 2, "disagree": 0}, "on_each_pair's_order": {"agree": 1, "disagree": 0}, "mean_difference": -0.06, "mean_absolute_difference_as_percent_of_the_mean_size": 0.7, "mean_absolute_difference_in_changes_between_members_as_percent_of_their_mean_size": 1.0}}}]}